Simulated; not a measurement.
{"formula": "Cs3Ag2MnCl8", "space_group": "P-3m1", "property": "orbital make-up of the electronic states", "method": {"name": "r²SCAN+U+rVV10 (U = 1.7 eV on Mn), with Löwdin's projections of the states", "program": "our DFT code", "known_error": "In our tests on eleven compounds of Cr to Ni, VASP's U, which acts on other orbitals than our DFT code's, gave the d states 1 to 9 points more of the valence edge, in one made the lowest empty state another band's, and moved the d states' centre up by up to 0.4 eV and the anion's p down by up to 0.6 in the five where those were compared, while another choice of orbitals often changes a share by 10 to 60% of itself."}, "notes": ["Our DFT code projects the states on free atoms' orbitals, made orthogonal by Löwdin's method, and our own script averages over energy, so counts and shares are approximate.", "A shell's centre is the mean energy of the middle 80% of its filled states, over all its element's atoms, and its marks are the means around their 10% and 90% points. Its count includes its share of the bonds, so a formally empty shell has one too.", "Energies are from the Fermi level, and states are counted down to −12 eV, or −17 for Cs 5p and Cl 3p. A shell may have gaps between its marks, so its centre is a mean and needn't be a level. Weight in a distant band can pull a mark far out, and the centre too.", "The U lowers the filled states of the shell that it acts on and raises the empty ones, so these figures depend on its size.", "Densities of states are of both spins, and are converged to about 5%, except beside narrow peaks and in dips. Those at the Fermi level are averaged over about 0.1 eV, so beside a steep edge they take in its tail.", "The empty d shell of Cs isn't projected on, though those of Ca, Sr and Ba are. So the other atoms' figures take in part of that weight, and can read up to about a fifth higher than they would beside one of those three.", "The rest of the states lies in shells that aren't named, such as most elements' outer s, or in no orbital, as between the atoms. Most metals' empty p shells aren't projected on, so their neighbours' counts and shares take in part of that weight.", "These states are calculated without spin–orbit coupling, which would split Cs 5p.", "The remaining notes are on the crystal's structure and ground state.", "r²SCAN+U+rVV10 can choose the wrong magnetic order, or give one to a crystal that really has none."], "caution": "The crystal's structure or ground state is in some doubt; see the notes after the results.", "values": {"filled_shells": {"Cs 5p": {"electrons_per_atom": 6.0, "centre_eV": -6.97, "lower_mark_eV": -7.3, "upper_mark_eV": -6.4}, "Ag 4d": {"electrons_per_atom": 9.8, "centre_eV": -2.44, "lower_mark_eV": -3.9, "upper_mark_eV": -0.8}, "Mn 3d": {"electrons_per_atom": 5.1, "centre_eV": -3.81, "lower_mark_eV": -5.0, "upper_mark_eV": -1.6}, "Cl 3p": {"electrons_per_atom": 5.6, "centre_eV": -2.32, "lower_mark_eV": -4.5, "upper_mark_eV": -0.8}}, "states_at_the_fermi_level_per_eV_per_atom": 0.16, "mean_states_per_eV_per_atom_in_ranges_from_the_fermi_level": {"−1.5 to 0 eV": 0.81, "−0.3 to 0 eV": 0.15, "0 to 0.3 eV": 0.24, "0 to 1.5 eV": 0.047}, "shares_at_the_fermi_level_percent": {"Cl 3p": 59, "Ag 4d": 23, "Mn 3d": 16, "the rest": 2}, "states_at_the_fermi_level_per_eV_per_atom_of_its_element": {"Ag 4d": 0.25, "Mn 3d": 0.36, "Cl 3p": 0.16}}, "structure": {"cell": {"a": 7.089, "c": 9.803}, "sites": [["Cs", "1a", 0, 0, 0], ["Cs", "2d", "1/3", "2/3", 0.3708], ["Ag", "2d", "1/3", "2/3", 0.7977], ["Mn", "1b", 0, 0, 0.5], ["Cl", "2d", "1/3", "2/3", 0.0404], ["Cl", "6i", 0.1588, 0.8412, 0.6519]], "relaxed_in": "r²SCAN+U+rVV10 (U = 1.7 eV on Mn)", "starting_structure": "a calculated one from the Alexandria database"}, "ground_state": {"method": "r²SCAN+U+rVV10", "program": "our DFT code", "energy_above_hull_meV_per_atom": 85, "magnetic_order": "ferromagnetic", "kind_of_order_is_decided_in_this_method": false}, "notes_on_the_results": {"notes": ["Within 1.5 eV of the Fermi level the density of states, per eV and atom and averaged over about 0.1 eV, is highest (1.88) at −0.70 eV. It stays above half of that from −0.97 to −0.58 eV. Within 1.5 eV of the Fermi level it is lowest (0.000) at the upper end of that range.", "The remaining notes are on the crystal's structure and ground state.", "The magnetic order is undecided, since the lowest states are too close to rank with confidence.", "The Mn ions lie on a symmetry axis and, by a rough count from the net moment, may have their d level partly filled. Uniform strains that split it led to no clearly lower state, but no run started from a Jahn–Teller distortion that alternates from ion to ion. So r²SCAN+U+rVV10 could have missed a gap that needs such a distortion, or an order of the orbitals or charges.", "The electrons with a U may settle in several states, and this is the lowest that a search found in this cell.", "The ground state's Fermi level lies about 0.2 eV below a gap of about 3.3 eV, with 1 hole between them for every 14 atoms.", "The crystal comes out as a metal with its U, which suits insulators: a U favours moments, and an order of charges or orbitals that would open a gap can be missed."]}, "run_times": {"this_property": ["Our DFT code, r²SCAN+U+rVV10 single point with density of states (14 atoms, 144 k-points, 847-point k-mesh for the density of states, spin-polarised): 92 s on 16 vCPUs (Intel Xeon)."]}}